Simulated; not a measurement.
{"title": "The binding of Si–H pairs in Mo", "host": {"structure": "body-centred cubic", "space_group": "Im-3m (229)", "sites_in_the_supercell": 108, "its_shortest_side_Å": 13.4}, "method": "Plane-wave PAW DFT in VASP 6.6.1, at 0 K and with no zero-point energy, in one periodic supercell of the ideal crystal. The learned potential PET-MAD proposed starts, and r²SCAN relaxed them. PBEsol and RPBE are single points on those structures, scaled to each one's own volume, and might themselves prefer others. All three share r²SCAN's corrections for a denser k-mesh and for elastic images. Relaxations were at a fixed lattice, at 420 eV on a 2×2×2 Γ-centred mesh. The pairs' began shaken, and any symmetry that they nearly ended with was then made exact. The guests' values are from final single points at 500 eV, on a 3×3×3 Γ-centred mesh, with Gaussian smearing of 0.2 eV extrapolated to none. The denser mesh is 5×5×5 Γ-centred, with r²SCAN's density held, so VASP warns of its stress and forces, which aren't used. The potential relaxed 38 placings of the pair, and r²SCAN 4 of those: the nearest few, and the potential's lowest. So a lower form, or a bound one further apart, can have been missed. Sites are compared without the correction for images, with a replaced atom going to the bulk. No run with a guest had spin.", "definitions": "A binding energy is the total energy of the two lone guests' cells, less that of the pair's cell and the perfect one, so it's positive where they attract. It's corrected for each cell's elastic energy with its periodic images, by point dipoles in an anisotropic continuum, from r²SCAN's stresses and stiffness in all three methods. Each guest is on the site that r²SCAN found lowest for it alone, of those listed as tried, and may shift in a pair. Only the lowest place of each sort is given, and another, such as a second kind of void, can lie within 0.03 eV. The host lacks only the atoms that the guests replace. No further vacancy, antisite or third guest takes part, and nothing precipitates, though any of those may lie far lower. Spins are collinear, with no spin–orbit coupling. A relaxation volume is that by which the free crystal would swell, and a moment is that in the atom's own sphere. A guest's neighbours are the host's atoms up to 0.35 Å beyond its nearest. A lone guest's offset of under 0.1 Å from its site may only be left from a shaken start.", "lab_check": "Pairs of a substitutional and an interstitial guest missed our mark against measurements. For O with Ti, V and Ta in Nb, r²SCAN binds too weakly by 0.19, 0.14 and 0.24 eV (27, 25 and 80%), so its mean error is 37% of their mean binding, where the mark was 30%. The signs and the order are right. Those measurements (Lauf and Altstetter, Acta Metall. 27, 1979) rest on a model of trapping in alloys of a few per cent. No other host, and no interstitial but O, was checked.", "known_errors": "The cell's size is probably the largest error. Going from 108 to 256 atoms moved r²SCAN's binding energy of the closest pair by 0.004 eV (2%) for Al–Al in Cu and 0.005 (10%) for Cu–Cu in Al, but by 0.08 (48%) for Ti–O in Al, whose greatest fell by 0.06 (60%). So one of under about 0.1 eV may be the cell's, even where the methods agree. Relaxing at the coarser settings can leave 0.02 eV, which is 20% of a weak binding of 0.1 eV. In five cases, denser meshes moved r²SCAN's by up to 0.024 eV (at most 14% of a case's largest), and the other two methods', with the shared correction, by up to 0.04 (at most 42%). In two, a higher cutoff with harder datasets moved them by up to 0.008 eV (5%). Those tests moved a lone guest's relaxation volume by up to 1.3 Å³ (20%). A harder search with the same potential, from another seed, found no lower pair in 6 of 6 cases. All these tests were in Al or Cu, but for one of the self-consistent mesh in Mo. Halving the smearing moves a binding energy by 0.005 eV on average (5% of a weak one), and by up to 0.025. No second code has repeated these values.", "host's_volume_per_atom_Å³": {"r²SCAN": 15.7, "PBEsol": 15.36, "RPBE": 16.04}, "lone_guests_in_r²SCAN": {"Si": {"site": "in place of Mo", "neighbours_Å": "8 Mo at 2.74", "off_its_site_Å": 0.0, "Bader_charge": -0.55, "relaxation_volume_Å³": -3.1, "principal_elastic_dipoles_eV": [-5.3, -5.3, -5.3]}, "H": {"site": "between the sites", "other_sites_tried_eV_above_it": {"off-centre in a vacancy of Mo": 2.04}, "neighbours_Å": "4 Mo at 1.84", "Bader_charge": -0.53, "relaxation_volume_Å³": 3.1, "principal_elastic_dipoles_eV": [4.8, 5.4, 5.4]}}, "pairs": [{"distance_Å": 1.83, "binding_energy_eV": {"r²SCAN": -0.19, "PBEsol": -0.142, "RPBE": -0.161}, "of_which_the_corrections_eV": {"for_images": -0.005, "to_the_densest_mesh": -0.026}, "r²SCAN": {"shared_neighbours": 2, "change_in_relaxation_volume_Å³": -0.3, "host's_largest_move_Å": 0.07, "Si": {"neighbours_Å": "2 Mo at 2.61, 2 Mo at 2.68, 2 Mo at 2.81, 1 Mo at 2.93, 2 Mo at 2.94", "off_its_site_Å": 0.22, "Bader_charge": -0.29}, "H": {"neighbours_Å": "2 Mo at 1.86, 1 Mo at 1.89", "Bader_charge": -0.57}}}, {"distance_Å": 2.89, "binding_energy_eV": {"r²SCAN": 0.04, "PBEsol": 0.043, "RPBE": 0.039}, "of_which_the_corrections_eV": {"for_images": -0.006, "to_the_densest_mesh": -0.009}, "r²SCAN": {"shared_neighbours": 2, "change_in_relaxation_volume_Å³": 0.1, "host's_largest_move_Å": 0.08, "Si": {"neighbours_Å": "2 Mo at 2.71, 2 Mo at 2.73, 2 Mo at 2.75, 2 Mo at 2.78", "off_its_site_Å": 0.05, "Bader_charge": -0.54}, "H": {"neighbours_Å": "3 Mo at 1.83, 1 Mo at 1.84", "Bader_charge": -0.52}}}, {"distance_Å": 3.62, "binding_energy_eV": {"r²SCAN": 0.026, "PBEsol": 0.024, "RPBE": 0.022}, "of_which_the_corrections_eV": {"for_images": -0.006, "to_the_densest_mesh": -0.008}, "r²SCAN": {"shared_neighbours": 1, "change_in_relaxation_volume_Å³": 0.0, "host's_largest_move_Å": 0.08, "Si": {"neighbours_Å": "4 Mo at 2.73, 1 Mo at 2.74, 3 Mo at 2.75", "off_its_site_Å": 0.01, "Bader_charge": -0.54}, "H": {"neighbours_Å": "2 Mo at 1.83, 1 Mo at 1.84, 1 Mo at 1.85", "Bader_charge": -0.52}}}, {"distance_Å": 4.75, "binding_energy_eV": {"r²SCAN": 0.029, "PBEsol": 0.015, "RPBE": 0.015}, "of_which_the_corrections_eV": {"for_images": -0.006, "to_the_densest_mesh": -0.017}, "r²SCAN": {"shared_neighbours": 1, "change_in_relaxation_volume_Å³": 0.0, "host's_largest_move_Å": 0.13, "Si": {"neighbours_Å": "8 Mo at 2.74, 1 Mo at 3.04", "off_its_site_Å": 0.0, "Bader_charge": -0.54}, "H": {"neighbours_Å": "1 Mo at 1.83, 1 Mo at 1.84, 2 Mo at 1.85", "Bader_charge": -0.53}}}], "greatest_binding_energy_of_these_eV": {"r²SCAN": 0.04, "PBEsol": 0.043, "RPBE": 0.039}, "the_methods'_agreement": {"the_closest_form": "repels in r²SCAN, PBEsol and RPBE", "each_method's_lowest_form": "attracts in r²SCAN, PBEsol and RPBE", "methods_that_prefer_another_form_than_r²SCAN's_by_over_0.02_eV": "none"}, "pairing_constant": {"about": "The number of pairs over the product of the lone guests' numbers, all three counted per host atom, in a dilute solution at equilibrium. It's summed over the listed forms that bind, each by its number of orientations, and has no vibrational or magnetic entropy, so it's good only to an order of magnitude at best. It's less sure where a lone guest rattles on its site, as F does in Cu, whose 24 orientations could as well count as one. The guests may not move fast enough to reach it.", "log10_at_100_°C": {"r²SCAN": 1.6, "PBEsol": 1.6, "RPBE": 1.6}, "log10_at_400_°C": {"r²SCAN": 1.4, "PBEsol": 1.4, "RPBE": 1.4}}, "atoms_near_r²SCAN's_lowest_pair_Å": "Si 0.00 0.00 0.00; H 0.00 -2.40 1.60; Mo -1.64 -1.59 1.59; Mo 1.64 -1.59 1.59; Mo 0.00 -3.23 3.24; Mo 0.00 -3.21 -0.05; Mo -1.59 1.54 -1.56; Mo 1.59 1.54 -1.56; Mo 1.59 1.55 1.60; Mo -1.59 1.55 1.60; Mo 1.58 -1.62 -1.56; Mo -1.58 -1.62 -1.56; Mo 0.00 -0.03 3.15; Mo -1.59 -4.78 1.60; Mo 1.59 -4.78 1.60; Mo 0.00 3.08 0.02; Mo 0.00 -0.04 -3.10; Mo 3.13 -0.03 0.02; Mo -3.13 -0.03 0.02", "run_times": ["a reference's energy against its size, by r²SCAN in VASP (1 atoms): 62 s on 32 vCPUs (AMD EPYC).", "a reference's energy against its size, by PBEsol in VASP (1 atoms): 46 s on 32 vCPUs (AMD EPYC).", "a reference's energy against its size, by RPBE in VASP (1 atoms): 48 s on 32 vCPUs (AMD EPYC).", "a relaxation by r²SCAN at the quick settings, in VASP, 10 runs (108 to 109 atoms): 2,053 to 7,791 s each on 32 vCPUs (AMD EPYC, Intel Xeon).", "the strained host, for its stiffness, by r²SCAN in VASP, 6 runs (1 atoms): 311 to 1,766 s each on 32 vCPUs (AMD EPYC).", "tests of the perfect cell for a distortion and a moment, by r²SCAN in VASP (108 atoms): 12,443 s on 32 vCPUs (AMD EPYC).", "a single point by r²SCAN at the final settings, and on a denser mesh with its density held, in VASP, 8 runs (108 to 109 atoms): 2,986 to 18,821 s each on 32 vCPUs (AMD EPYC, Intel Xeon).", "a search with the learned potential PET-MAD, 6 runs: 52 to 108 s each on 8 vCPUs (AMD EPYC, Intel Xeon).", "a single point by PBEsol at the final settings, in VASP, 7 runs (108 to 109 atoms): 833 to 2,762 s each on 32 vCPUs (AMD EPYC, Intel Xeon).", "a single point by RPBE at the final settings, in VASP, 7 runs (108 to 109 atoms): 1,072 to 3,237 s each on 32 vCPUs (AMD EPYC, Intel Xeon)."]}